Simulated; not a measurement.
{"formula": "Au4InBi", "space_group": "F-43m", "property": "optical response and colour of a metal", "method": {"name": "r²SCAN", "program": "dft", "known_error": "In our tests on 21 metals, its reflectance near 633 nm missed the measured one by 4 percentage points in the median, but by 19 to 28 in copper, TiN and AuAl₂, and in an earlier test by 38 in VN."}, "notes": ["The spectrum is that of independent particles, without local fields or spin–orbit coupling. The free electrons' damping isn't calculated, but taken as 0.1 eV. The transitions between bands are smeared by 0.1 eV, and their lifetimes, which would smooth peaks and dips, are left out.", "A reflectance is a flat surface's at normal incidence, and the colour is that of its mirror reflection in daylight. They and ε are means over polarisations. The film is free-standing and has that mean ε, and the sunlight is AM1.5G. The sphere is far smaller than the wavelength, and a value for a range is a mean over photon energy. The dip is the lowest clear local minimum from 390 to 750 nm, and its place is only rough.", "r²SCAN puts the filled d bands of Au too high, so any transitions from them begin too low, in a true metal by some tenths of an eV.", "The lowest plasmon is taken as the first energy at which ε₁ rises through zero with an ε₂ under 2, or under 5 if that zero is sharp. The strongest peak of energy loss can lie far higher. Over 8 eV ε₁ often grazes zero, so the plasmon can be many eV wide, and another zero could have counted. Its energy hasn't been tested against measurement."], "structure": {"cell": {"a": 7.95}, "sites": [["Au", "16e", 0.6251, 0.6251, 0.6251], ["In", "4a", 0, 0, 0], ["Bi", "4c", 0.25, 0.25, 0.25]], "relaxed_in": "r²SCAN", "starting_structure": "a calculated one from the Alexandria database"}, "values": {"unscreened_plasma_energy_of_free_electrons_eV": 4.75, "lowest_plasmon_eV": 11.73, "interband_onset_eV": null, "reflectance_percent": {"450 nm": 67, "550 nm": 49, "633 nm": 44, "650 nm": 45}, "permittivity_at_633_nm": {"ε1": 4.2, "ε2": 14}, "dip_in_reflectance": {"wavelength_nm": 630, "reflectance_percent": 44}, "interband_ε2": {"0.5 eV": 99, "0.75 eV": 64, "1 eV": 41, "1.25 eV": 23, "1.5 eV": 18, "2 eV": 15, "3 eV": 16, "5 eV": 6.4}, "colour_CIELAB": {"L*": 76, "a*": 0, "b*": -15, "C*": 15}, "sunlight_absorbed_by_an_opaque_piece_percent": 37, "daylight_through_a_10_nm_film_percent": 22, "absorption_of_a_small_sphere_in_water_um2_per_um3": {"400 to 700 nm": 11, "700 to 1350 nm": 6.2}, "mean_interband_ε2_from_800_to_2500_nm": 46}, "ground_state": {"method": "r²SCAN", "program": "dft", "energy_above_hull_meV_per_atom": 88, "magnetic_order": "none"}, "notes_on_the_results": {"notes": ["The mean ε₁ first rises through zero at 1.81 eV, but with an ε₂ of 14 that is too damped to count as a plasmon. The lowest zero that is sharp, or has little loss, is the plasmon at 11.73 eV.", "Up to 8 eV, the mean ε₂ of the transitions between bands has a local peak of 36 at 2.6 eV. It is already over 1 at 0.3 eV, the lowest energy that is looked at, so no onset is given. A clear window, in which it stays under 1 just above the plasmon, is looked for only where the plasmon lies under 5 eV.", "Between 0.5 and 5 eV, a small sphere of it in water absorbs with its most prominent peak at 1.76 eV, where its cross-section for each volume is 14 μm² per μm³ and ε is −1.5 + 14i. By 5 eV that cross-section has risen further, to 84. The sphere's plasmon needs ε₁ near −3.5 and a small ε₂."]}, "run_times": {"this_property": ["r²SCAN single point with independent-particle optics (6 atoms, 8×8×8 k-mesh, 90 bands, k·p interpolation between the k-points): 40 s on 4 vCPUs (Intel Xeon)."]}}